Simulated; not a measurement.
{"formula": "SrNiAl9", "space_group": "P6_3/mmc", "property": "electric field gradients and quadrupole couplings", "method": {"name": "r²SCAN", "program": "dft", "known_error": "In our tests on 74 crystals, 83 quadrupole couplings of various elements lay typically 10% from the measured ones, and within 25% four times in five, though small ones can be far off."}, "notes": ["The gradients are for atoms at rest. Vzz is the tensor's principal value of largest size. A coupling is the size of eQVzz/h, for the isotope's tabulated quadrupole moment Q (Stone, IAEA, INDC(NDS)-0833, 2021). A site's number counts its element's sites in the structure's order."], "caution": "Some of these results are doubtful; see the notes after them.", "values": {"sites": {"Sr": {"Vzz_1e21_V_per_m2": -1.43, "asymmetry": 0.0, "isotope": "87Sr", "quadrupole_coupling_size_MHz": 10.5, "highest_NQR_line_MHz": 1.75}, "Ni": {"Vzz_1e21_V_per_m2": null}, "Al1": {"Vzz_1e21_V_per_m2": 1.89, "asymmetry": 0.02, "Vzz_axis": "at right angles to c", "isotope": "27Al", "quadrupole_coupling_size_MHz": 6.72, "highest_NQR_line_MHz": 2.01}, "Al2": {"Vzz_1e21_V_per_m2": -0.98, "asymmetry": 0.85, "Vzz_axis": "towards a neighbouring Ni", "isotope": "27Al", "quadrupole_coupling_size_MHz": 3.47, "highest_NQR_line_MHz": 0.941}}}, "structure": {"cell": {"a": 7.568, "c": 7.99}, "sites": [["Sr", "2b", 0, 0, 0.25], ["Ni", "2c", "1/3", "2/3", 0.25], ["Al", "6h", 0.5214, 0.0428, 0.25], ["Al", "12k", 0.2108, 0.4216, 0.0137]], "relaxed_in": "r²SCAN", "starting_structure": "a guess, made by putting other elements into another crystal's structure, and relaxing or resizing it with learned potentials"}, "ground_state": {"method": "r²SCAN", "program": "dft", "energy_above_hull_meV_per_atom": 5, "magnetic_order": "none"}, "notes_on_the_results": {"notes": ["In 10²¹ V/m², Vzz comes out as +0.2 (asymmetry 0.00) at Ni. That isn't given as a value, since it changes much with the k-points.", "By Löwdin's projections, Al1's p orbital along the axis of Vzz holds 0.65 electrons, and the two across it 0.71 each on average; Al2's p orbital along the axis of Vzz holds 0.78 electrons, and the two across it 0.71 each on average. These counts move charge from anions to cations, so they compare only between sites with like neighbours, and to about 0.03 electron. In our tests an imbalance of under 0.2 electron followed the gradient poorly.", "At Sr, a coarser mesh of k-points may change the gradient by up to a quarter, or by 0.04 × 10²¹ V/m² where it is small.", "Where the asymmetry is near 1, Vzz's sign and axis say little."]}, "run_times": {"this_property": ["r²SCAN single point with electric field gradients, 2 runs (22 atoms): 7 s (7×7×7 k-mesh) and 9 s (648 k-points) on 16 vCPUs (AMD EPYC).", "r²SCAN single point (22 atoms, 7×7×7 k-mesh): 11 s on 16 vCPUs (AMD EPYC).", "Together these used 7.2 vCPU-minutes."]}}